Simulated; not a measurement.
{"formula": "K2Na2Eu4Ta2O13", "space_group": "C2/c", "property": "electric field gradients and quadrupole couplings", "method": {"name": "r²SCAN", "program": "dft", "known_error": "In our tests on 74 crystals, none a known magnet or with a U, 83 quadrupole couplings lay typically 10% from the measured ones, but small ones can be far off, and in four salts with nearly degenerate d orbitals Fe's Mössbauer splittings were mostly 1.6 to 3 times too large."}, "notes": ["The gradients are for atoms at rest. Vzz is the tensor's principal value of largest size. A coupling is the size of eQVzz/h, for the isotope's tabulated quadrupole moment Q (Stone, IAEA, INDC(NDS)-0833, 2021). A site's number counts its element's sites in the structure's order.", "Spin–orbit coupling is left out, which can move the gradients at and beside Eu and Ta. In our tests it moved some heavy elements' by next to nothing, and Bi's in Bi₂Se₃ by over half.", "The gradients are those of the magnetic state, whose order, uneven filling of the orbitals or slight distortion can give a site a gradient or an asymmetry that the structure's symmetry forbids. Where it makes a site's atoms differ, the largest is given. An NQR line leaves out the hyperfine field of that order, which would split it.", "The remaining notes are on the crystal's structure and ground state.", "r²SCAN puts Eu's filled 4f levels too high, which narrows the gap of a compound of divalent Eu or closes it, and its volume can be 5% too small. It also binds trivalent Eu too weakly, by about 0.6 eV for each Eu atom beyond its usual error, in our test against measurement.", "Beside the open 4f shell of trivalent Ce, Eu or Yb, the gap in r²SCAN usually opens at the 4f levels, and was 4 to 8 times too narrow in our tests on five oxides.", "r²SCAN can choose the wrong magnetic order, or give one to a crystal that really has none."], "caution": "Some of these results are doubtful; see the notes after them.", "structure": {"cell": {"a": 24.121, "b": 5.66, "c": 11.206, "beta": 116.6}, "sites": [["K", "8f", 0.2496, 0.0487, 0.1329], ["Na", "8f", 0.1586, 0.4652, 0.5236], ["Eu", "8f", 0.0627, 0.4663, 0.6743], ["Eu", "8f", 0.0627, 0.0416, 0.9485], ["Ta", "8f", 0.151, 0.0316, 0.2818], ["O", "4e", 0, 0.7417, 0.25], ["O", "8f", 0.001, 0.2508, 0.4786], ["O", "8f", 0.1021, 0.2298, 0.342], ["O", "8f", 0.1307, 0.1912, 0.6376], ["O", "8f", 0.1321, 0.2736, 0.1418], ["O", "8f", 0.1339, 0.2277, 0.8754], ["O", "8f", 0.2357, 0.0591, 0.3763]], "relaxed_in": "r²SCAN", "starting_structure": "a measured one from the Crystallography Open Database"}, "values": {"sites": {"K": {"Vzz_1e21_V_per_m2": 1.44, "asymmetry": 0.63, "isotope": "39K", "quadrupole_coupling_size_MHz": 2.11, "highest_NQR_line_MHz": 1.12}, "Na": {"Vzz_1e21_V_per_m2": 0.69, "asymmetry": 0.26, "Vzz_axis": "at 56° to its shortest bond (to O)", "isotope": "23Na", "quadrupole_coupling_size_MHz": 1.74, "highest_NQR_line_MHz": 0.881}, "Eu1": {"Vzz_1e21_V_per_m2": null}, "Eu2": {"Vzz_1e21_V_per_m2": null}, "Ta": {"Vzz_1e21_V_per_m2": 22.8, "asymmetry": 0.83, "isotope": "181Ta", "quadrupole_coupling_size_MHz": 1748, "highest_NQR_line_MHz": 347}, "O1": {"Vzz_1e21_V_per_m2": -1.53, "asymmetry": 0.24, "isotope": "17O", "quadrupole_coupling_size_MHz": 0.948, "highest_NQR_line_MHz": 0.281}, "O2": {"Vzz_1e21_V_per_m2": 0.79, "asymmetry": 0.55, "isotope": "17O", "quadrupole_coupling_size_MHz": 0.489, "highest_NQR_line_MHz": 0.139}, "O3": {"Vzz_1e21_V_per_m2": 0.72, "asymmetry": 0.86, "isotope": "17O", "quadrupole_coupling_size_MHz": 0.444, "highest_NQR_line_MHz": 0.12}, "O4": {"Vzz_1e21_V_per_m2": -1.95, "asymmetry": 0.81, "isotope": "17O", "quadrupole_coupling_size_MHz": 1.21, "highest_NQR_line_MHz": 0.33}, "O5": {"Vzz_1e21_V_per_m2": 1.03, "asymmetry": 0.09, "isotope": "17O", "quadrupole_coupling_size_MHz": 0.639, "highest_NQR_line_MHz": 0.191}, "O6": {"Vzz_1e21_V_per_m2": -1.36, "asymmetry": 0.85, "isotope": "17O", "quadrupole_coupling_size_MHz": 0.843, "highest_NQR_line_MHz": 0.228}, "O7": {"Vzz_1e21_V_per_m2": 0.66, "asymmetry": 0.28, "isotope": "17O", "quadrupole_coupling_size_MHz": 0.412, "highest_NQR_line_MHz": 0.122}}}, "ground_state": {"method": "r²SCAN", "program": "dft", "energy_above_hull_meV_per_atom": 0, "magnetic_order": "ferromagnetic", "kind_of_order_is_decided_in_this_method": false}, "notes_on_the_results": {"notes": ["In 10²¹ V/m², Vzz comes out as +8.31 (asymmetry 0.90) at Eu1 and +9.87 (asymmetry 0.53) at Eu2. That isn't given as a value, since the f shell isn't half full, and this calculation can't be relied on for which of its orbitals are filled.", "Where the asymmetry is near 1, Vzz's sign and axis say little.", "The remaining notes are on the crystal's structure and ground state.", "Its Eu has a moment of about 6 μB, which marks it as trivalent, or nearly so. The real trivalent ion has no moment in its ground state, since its orbital moment, which is left out here, cancels its spin. r²SCAN also puts its one empty majority-spin 4f level at or just above the Fermi level, which closes any real gap or makes it far too narrow.", "The magnetic order is undecided, since the lowest states are too close to rank with confidence."]}, "run_times": {"this_property": ["r²SCAN single point with electric field gradients (46 atoms, 64 k-points, spin-polarised): 3.4 min on 16 vCPUs (AMD EPYC)."]}}